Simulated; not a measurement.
{"formula": "Pd8InSb2", "space_group": "Cm", "property": "orbital make-up of the electronic states", "method": {"name": "r²SCAN, with Löwdin's projections of the states", "program": "our DFT code", "known_error": "In our tests on 61 crystals, our DFT code and VASP agreed within 0.05 eV on a centre and 1 point on a share nine times in ten, but another choice of orbitals often changes a share by 10 to 60% of itself, and typically moves a centre by 0.1 eV, or by 0.3 for an early metal's d and 0.7 for a metal's p."}, "notes": ["Our DFT code projects the states on free atoms' orbitals, made orthogonal by Löwdin's method, and our own script averages over energy, so counts and shares are approximate.", "A shell's centre is the mean energy of the middle 80% of its filled states, over all its element's atoms, and its marks are the means around their 10% and 90% points. Its count includes its share of the bonds, so a formally empty shell has one too.", "Energies are from the Fermi level, and states are counted down to −12 eV, or −17 for In 5s, In 5p, Sb 5s and Sb 5p. A shell may have gaps between its marks, so its centre is a mean and needn't be a level. Weight in a distant band can pull a mark far out, and the centre too.", "Densities of states are of both spins, and are converged to about 5%, except beside narrow peaks and in dips. Those at the Fermi level are averaged over about 0.1 eV, so beside a steep edge they take in its tail.", "The rest of the states lies in shells that aren't named, such as most elements' outer s, or in no orbital, as between the atoms. Most metals' empty p shells aren't projected on, so their neighbours' counts and shares take in part of that weight.", "These states are calculated without spin–orbit coupling, which would split In 5p and Sb 5p."], "values": {"filled_shells": {"Pd 4d": {"electrons_per_atom": 9.4, "centre_eV": -2.85, "lower_mark_eV": -4.8, "upper_mark_eV": -1.2}, "In 5s": {"electrons_per_atom": 1.2, "centre_eV": -6.11, "lower_mark_eV": -7.3, "upper_mark_eV": -1.4}, "In 5p": {"electrons_per_atom": 2.0, "centre_eV": -3.31, "lower_mark_eV": -5.6, "upper_mark_eV": -0.6}, "Sb 5s": {"electrons_per_atom": 1.5, "centre_eV": -10.43, "lower_mark_eV": -11.3, "upper_mark_eV": -3.7}, "Sb 5p": {"electrons_per_atom": 3.2, "centre_eV": -4.48, "lower_mark_eV": -6.1, "upper_mark_eV": -0.8}}, "states_at_the_fermi_level_per_eV_per_atom": 0.38, "mean_states_per_eV_per_atom_in_ranges_from_the_fermi_level": {"−1.5 to 0 eV": 0.88, "−0.3 to 0 eV": 0.43, "0 to 0.3 eV": 0.33, "0 to 1.5 eV": 0.32}, "shares_at_the_fermi_level_percent": {"Pd 4d": 52, "Sb 5p": 20, "In 5p": 9, "Sb 5s": 3, "In 5s": 3, "the rest": 12}, "states_at_the_fermi_level_per_eV_per_atom_of_its_element": {"Pd 4d": 0.27, "In 5s": 0.12, "In 5p": 0.38, "Sb 5s": 0.072, "Sb 5p": 0.41}}, "structure": {"cell": {"a": 7.272, "b": 13.493, "c": 4.739, "beta": 126.62}, "sites": [["Pd", "2a", 0, 0, 0], ["Pd", "2a", 0.2333, 0, 0.729], ["Pd", "4b", 0.0982, 0.3789, 0.921], ["Pd", "4b", 0.3137, 0.1708, 0.1439], ["Pd", "4b", 0.3284, 0.311, 0.6454], ["In", "2a", 0.5787, 0, 0.4168], ["Sb", "4b", 0.0496, 0.1606, 0.3677]], "relaxed_in": "r²SCAN", "starting_structure": "a calculated one from the Alexandria database"}, "ground_state": {"method": "r²SCAN", "program": "our DFT code", "energy_above_hull_meV_per_atom": 47, "magnetic_order": "none"}, "notes_on_the_results": {"notes": ["Within 1.5 eV of the Fermi level the density of states, per eV and atom and averaged over about 0.1 eV, is highest (1.95) at −1.30 eV. Within 1.5 eV of the Fermi level it is lowest (0.25) at +1.30 eV."]}, "run_times": {"this_property": ["Our DFT code, r²SCAN single point with density of states (11 atoms, 8×8×8 k-mesh, 15×15×15 k-mesh for the density of states): 3.9 min on 16 vCPUs (Intel Xeon)."]}}